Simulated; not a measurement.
{"formula": "La6AuZn", "space_group": "I4/mmm", "property": "Bader charges", "method": {"name": "r²SCAN, with Bader's analysis of the density", "program": "our DFT code", "known_error": "In our tests on over 100 crystals, our DFT code's and VASP's mean charges of an element differed by 0.01 e in the median, and by about 0.3 e at most, in perchlorates, where our DFT code's match a calculation with all the electrons."}, "notes": ["Sites are numbered by element in the order of the structure's list, and are given only where an element's atoms differ by 0.05 e or more.", "A Bader charge is not an oxidation state: in a salt it's usually smaller, and in an alloy it also counts how the atoms share the space.", "Our own script averages the atoms' charges, and gives any maximum of the density on a bond between two like atoms of a non-metal or metalloid to those atoms.", "Electrons between the atoms, as in an electride, count as an atom's unless the density has a maximum there.", "The values leave out spin–orbit coupling.", "The remaining notes are on the crystal's structure and ground state.", "r²SCAN can give a metal moments that are too large, or that the real one lacks, and can choose the wrong order."], "structure": {"cell": {"a": 5.399, "c": 17.896}, "sites": [["La", "4e", 0, 0, 0.2518], ["La", "8g", 0, 0.5, 0.1017], ["Au", "2a", 0, 0, 0], ["Zn", "2b", 0, 0, 0.5]], "relaxed_in": "r²SCAN", "starting_structure": "a calculated one from the Alexandria database"}, "values": {"mean_charges_e": {"La": 0.49, "Au": -1.76, "Zn": -1.19}, "charges_of_unlike_sites_e": {"La1": 0.03, "La2": 0.72}, "mean_basin_volumes_Å3": {"La": 33.0, "Au": 34.2, "Zn": 28.4}}, "ground_state": {"method": "r²SCAN", "program": "our DFT code", "energy_above_hull_meV_per_atom": 16, "magnetic_order": "antiferromagnetic"}, "run_times": {"this_property": ["Our DFT code, r²SCAN single point with Bader charges, 2 runs (16 atoms, 243 k-points, spin-polarised): 92 s to 2.1 min each on 16 vCPUs (AMD EPYC)."]}}